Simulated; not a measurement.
{"formula": "K2Cu2GeS4", "space_group": "P2/c", "property": "electric field gradients and quadrupole couplings", "method": {"name": "r²SCAN", "program": "dft", "known_error": "In our tests on 74 crystals, 83 quadrupole couplings of various elements lay typically 10% from the measured ones, and within 25% four times in five, though small ones can be far off."}, "notes": ["The gradients are for atoms at rest. Vzz is the tensor's principal value of largest size. A coupling is the size of eQVzz/h, for the isotope's tabulated quadrupole moment Q (Stone, IAEA, INDC(NDS)-0833, 2021). A site's number counts its element's sites in the structure's order.", "The remaining notes are on the crystal's structure and ground state.", "r²SCAN puts Cu's and Ag's filled d levels too high, so such a compound's gap is typically 0.6 to 1.1 eV too narrow, and can close."], "caution": "Some of these results are doubtful; see the notes after them.", "values": {"sites": {"K1": {"Vzz_1e21_V_per_m2": -1.52, "asymmetry": 0.51, "isotope": "39K", "quadrupole_coupling_size_MHz": 2.22, "highest_NQR_line_MHz": 1.16}, "K2": {"Vzz_1e21_V_per_m2": 1.08, "asymmetry": 0.61, "isotope": "39K", "quadrupole_coupling_size_MHz": 1.58, "highest_NQR_line_MHz": 0.837}, "Cu": {"Vzz_1e21_V_per_m2": 4.14, "asymmetry": 0.69, "Vzz_axis": "at 83° to its shortest bond (to S)", "isotope": "63Cu", "quadrupole_coupling_size_MHz": 22.0, "highest_NQR_line_MHz": 11.8}, "Ge": {"Vzz_1e21_V_per_m2": 1.11, "asymmetry": 0.94, "isotope": "73Ge", "quadrupole_coupling_size_MHz": 5.26, "highest_NQR_line_MHz": 0.81}, "S1": {"Vzz_1e21_V_per_m2": 12.4, "asymmetry": 0.39, "isotope": "33S", "quadrupole_coupling_size_MHz": 20.8, "highest_NQR_line_MHz": 10.7}, "S2": {"Vzz_1e21_V_per_m2": 12.5, "asymmetry": 0.34, "isotope": "33S", "quadrupole_coupling_size_MHz": 21.0, "highest_NQR_line_MHz": 10.7}}}, "structure": {"cell": {"a": 7.082, "b": 5.337, "c": 11.118, "beta": 112.91}, "sites": [["K", "2a", 0, 0, 0], ["K", "2e", 0, 0.4742, 0.25], ["Cu", "4g", 0.5009, 0.2474, 0.028], ["Ge", "2f", 0.5, 0.7472, 0.25], ["S", "4g", 0.2955, 0.0313, 0.821], ["S", "4g", 0.2967, 0.4749, 0.5775]], "relaxed_in": "r²SCAN", "starting_structure": "a calculated one from the Open Quantum Materials Database"}, "ground_state": {"method": "r²SCAN", "program": "dft", "energy_above_hull_meV_per_atom": 8, "magnetic_order": "none"}, "notes_on_the_results": {"notes": ["By Löwdin's projections, Cu's d orbitals hold 9.83 electrons, and dxy + dx²−y² − (dxz + dyz)/2 − dz² is 0.00, with z along the axis of Vzz. These counts move charge from anions to cations, so they compare only between sites with like neighbours, and to about 0.03 electron. A positive imbalance makes Vzz more positive, but uneven p orbitals, which aren't counted, often outweigh it.", "Where the asymmetry is near 1, Vzz's sign and axis say little."]}, "run_times": {"this_property": ["r²SCAN single point with electric field gradients (18 atoms, 120 k-points): 12 s on 16 vCPUs (AMD EPYC).", "r²SCAN single point (18 atoms, 120 k-points): 13 s on 16 vCPUs (AMD EPYC).", "Together these used 6.7 vCPU-minutes."]}}